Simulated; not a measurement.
{"formula": "Sr3Al2P4", "space_group": "C2/c", "property": "surface energy and band edges", "of": {"face": "(1 1 0)", "termination": "AlP, with Sr at 0.13 Å beneath it as cut"}, "method": {"name": "r²SCAN on a slab, with HSE06 for the band edges that are marked so", "program": "dft", "known_error": "In our tests on ten faces, ionisation energies were on average 0.4 eV off in HSE06 and 0.8 in r²SCAN, and up to 1.1 and 1.7 too low (MgO), and seven faces' affinities 0.3 and 0.4 eV off on average, and up to 0.9 and 1.2; the surface energy is untested."}, "notes": ["The cut breaks 10.8 Sr–P (3.01 to 3.03 Å) and 3.6 Al–P (2.44 Å) bonds per nm², for the two new faces together.", "The slab is bare and stoichiometric. A learned potential (PET-OMat) chose its cut and starting positions, from which r²SCAN relaxed it, with its middle held. A reconstruction may have been missed.", "The remaining notes are on the crystal's structure and ground state.", "The gap in r²SCAN is typically 20 to 30% too narrow, by our tests."], "caution": "The crystal's structure or ground state is in some doubt; see the notes after the results.", "values": {"surface_energy_J_per_m2": 0.81, "ionisation_energy_eV": 3.86, "electron_affinity_eV": 2.23, "ionisation_energy_hse06_eV": 4.07, "electron_affinity_hse06_eV": 2.1, "gap_at_face_eV": 1.63, "tensile_surface_stress_averaged_over_directions_N_per_m": 0.9, "outer_atoms_move_out_from_slab_middle_A": {"Al": -0.45, "P": 0.15}}, "structure": {"cell": {"a": 13.199, "b": 10.184, "c": 6.682, "beta": 91.21}, "sites": [["Sr", "4e", 0, 0.0983, 0.25], ["Sr", "8f", 0.1226, 0.3692, 0.5427], ["Al", "8f", 0.2051, 0.1231, 0.9197], ["P", "8f", 0.1186, 0.3225, 0.0237], ["P", "8f", 0.1608, 0.0789, 0.5789]], "relaxed_in": "r²SCAN", "starting_structure": "a calculated one from the Materials Project", "slab": {"atoms": 54, "thickness_A": 24.2, "surface_cell": {"a": 6.68, "b": 8.34, "gamma": 89.0}}}, "ground_state": {"method": "r²SCAN", "program": "dft", "energy_above_hull_meV_per_atom": 0, "magnetic_order": "none"}, "notes_on_the_results": {"notes": ["Another cut of this face gives 0.82 J/m².", "The remaining notes are on the crystal's structure and ground state.", "Learned potentials relaxed some other structures of this formula and put them higher, and DFT didn't calculate them, so one may still be lower."]}, "run_times": {"this_property": ["The learned potential PET-OMat, first guess at the structure, which DFT may not use (18 atoms): 8 s on 4 vCPUs (AMD EPYC).", "The learned potential PET-OMat, screening and relaxations of candidate slabs, 3 runs (at most 128 atoms): from 76 s (1 face) to 4.7 min (14 faces) on 16 vCPUs, summing to 8.8 min.", "r²SCAN relaxation in a fixed cell, 8 runs (cell with vacuum): from 17 s (36 atoms, 6 k-points, 5 steps) to 94 s (108 atoms, 4 k-points, 5 steps) on 16 vCPUs (AMD EPYC), summing to 5.8 min.", "r²SCAN single point, 17 runs: from 13 s (36 atoms, 9 k-points, cell with vacuum) to 5.9 min (108 atoms, 28 k-points, cell with vacuum) on 16 vCPUs (AMD EPYC), summing to 21 min.", "r²SCAN single point, 5 runs: from 14 s (18 atoms, 3×3×3 k-mesh) to 34 s (36 atoms, 4 k-points, cell with vacuum) on 4 vCPUs (AMD EPYC), summing to 2.1 min.", "r²SCAN single point with band energies, 4 runs (cell with vacuum): from 47 s (54 atoms, 9 k-points, bands at 20 k-points) to 4.4 min (108 atoms, 6 k-points, bands at 17 k-points) on 16 vCPUs (AMD EPYC), summing to 8.9 min.", "r²SCAN single point with band energies, 2 runs (18 atoms, bands at 1 k-point): 11 s (36 k-points) and 14 s (16 k-points) on 4 vCPUs (AMD EPYC).", "HSE06 single point (18 atoms, 36 k-points): 15 s on 32 vCPUs (AMD EPYC).", "HSE06 single point (72 atoms, 2 k-points, cell with vacuum): 22 min on 32 vCPUs (AMD EPYC).", "HSE06 single point, 3 runs (cell with vacuum): from 4.8 min to 15 min (both of those: 36 atoms, 4 k-points) on 16 vCPUs (AMD EPYC), summing to 33 min.", "Together these used 33 vCPU-hours.", "These runs were for 5 cuts of its faces together."]}}